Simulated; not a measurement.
{"formula": "NaBaCrH6", "space_group": "F-43m", "property": "magnetic ground state among collinear orders", "method": {"name": "r²SCAN", "program": "dft", "known_error": "On insulators without a U in our tests, it told rightly whether a magnet has a net moment or is an antiferromagnet in 124 of 135, missed measured ordered moments by 0.4 μB on average, and gave an order to 9 of 22 that really have none. Its competing phases and elements may have used any of our builds. Put on one zero, their energies agreed within 0.13 meV per atom in nine of ten, but about one magnetic run in fifty ended in another state."}, "notes": ["The moments are spins alone, and a site's is that within a sphere whose radius is about 0.4 of its atom's shortest bond."], "caution": "Some of these results are doubtful; see the notes after them.", "structure": {"cell": {"a": 7.803}, "sites": [["Na", "4a", 0, 0, 0], ["Ba", "4b", 0.5, 0.5, 0.5], ["Cr", "4c", 0.25, 0.25, 0.25], ["H", "24g", 0.0292, 0.25, 0.25]], "relaxed_in": "r²SCAN", "starting_structure": "a calculated one, made by putting other elements into a structure from the Materials Project or the Crystallography Open Database and relaxing it with the learned potential PET-OMat"}, "values": {"magnetic_order": "antiferromagnetic", "kind_of_order_is_decided_in_this_method": true, "net_moment_μB_per_formula_unit": 0.0, "site_moments_μB": {"Cr": [2.08, -2.08]}, "list_of_orders": [{"order": "the ground state's order (spins opposed in 2/3 of the Cr–Cr pairs at 5.52 Å)", "energy_meV_per_magnetic_atom": -1.2}, {"order": "spins opposed in half of the Cr–Cr pairs at 5.52 Å", "energy_meV_per_magnetic_atom": -0.9}, {"order": "parallel spins", "energy_meV_per_magnetic_atom": 0}, {"order": "no moments", "energy_meV_per_magnetic_atom": 2843}]}, "ground_state": {"method": "r²SCAN", "program": "dft", "energy_above_hull_meV_per_atom": 0}, "notes_on_the_results": {"notes": ["By their coarse meshes of k-points, the list's energies can be several meV off.", "Spins are opposed in 2/3 of the Cr–Cr pairs at 5.52 Å and in none at 7.80 Å. The spins form alternating (100) layers, 3.9 Å apart.", "This is the lowest state found from four collinear starts. The list's distances and energies, per Cr, are from rougher runs with fewer k-points, on the structure relaxed from parallel spins. With the full k-points, and relaxed only where that promised a gain, this state lies 1.2 meV per Cr below parallel spins. Relaxing this order promised next to no gain, so its structure is the one to which the parallel start relaxed. In the list, the state at +2843 is a metal.", "Without a U, the gap in r²SCAN of a compound with moments on an open d shell can be several times too narrow."]}}